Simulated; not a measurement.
{"formula": "ZrIrCuSn", "space_group": "F-43m", "property": "Mössbauer parameters", "of": {"nucleus": "193Ir"}, "method": {"name": "r²SCAN", "program": "dft", "known_error": "In our tests its isomer shifts missed 7 measured ones by 0.12 mm/s on average, of a range of 2.5, but none was in an alloy."}, "notes": ["The parameters are for atoms at rest. They are calculated with harder PAW data than usual. Velocities are for the γ ray of 73 keV.", "The isomer shift is against Ir metal, from the density at the nucleus by a straight line that is fitted to the measured shifts of 7 sites. So few sites make the known error itself unsure, and five of them are complex ions, which we calculated in salts of our own choice.", "The values leave out spin–orbit coupling.", "The remaining notes are on the crystal's structure and ground state.", "In an intermetallic compound, boride, carbide or silicide of a transition metal, the gap in r²SCAN can be too wide as well as too narrow."], "structure": {"cell": {"a": 6.468}, "sites": [["Zr", "4a", 0, 0, 0], ["Ir", "4c", 0.25, 0.25, 0.25], ["Cu", "4d", 0.75, 0.75, 0.75], ["Sn", "4b", 0.5, 0.5, 0.5]], "relaxed_in": "r²SCAN", "starting_structure": "a calculated one from the Open Quantum Materials Database"}, "values": {"sites": {"Ir": {"isomer_shift_mm_per_s": 0.38, "quadrupole_splitting_mm_per_s": 0}}}, "ground_state": {"method": "r²SCAN", "program": "dft", "energy_above_hull_meV_per_atom": 97, "magnetic_order": "none"}, "notes_on_the_results": {"notes": ["By Löwdin's projections, Ir's d orbitals hold 8.15 electrons. These counts move charge from anions to cations, so they compare only between sites with like neighbours, and to about 0.03 electron."]}, "run_times": {"this_property": ["r²SCAN single point with electric field gradients (4 atoms, 8×8×8 k-mesh, 800 eV cutoff): 10 s on 4 vCPUs (Intel Xeon).", "r²SCAN single point (4 atoms, 8×8×8 k-mesh): 5 s on 4 vCPUs (AMD EPYC).", "Together these used 60 vCPU-seconds."]}}